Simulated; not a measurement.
{"material": "amorphous SiO₂/largely crystalline HfO₂ with an oxide layer of Y", "family": "dipole layers between amorphous silica and largely crystalline hafnia", "design": {"dopant": "Y", "codopant": null, "share": 50}, "added_cations_1e14_per_cm2": {"Y": 7.26}, "method": "Learned potentials made this structure. NEP89 quenched the two films, and PET-MAD relaxed them, and then, with every mass set to 25 u, melted the middle of the stack at 5000 K, held it at 3200 K for 4.5 ps, cooled it to 1400 K in 9 ps and then to 100 K, and relaxed it. r²SCAN at 500 eV (PAW, Γ point, dipole correction) then relaxed it for up to 12 steps, towards 0.12 eV/Å. Atoms tagged 0 stayed where the potentials put them, and those tagged 2 moved as one body. The undoped stacks' and crystalline oxides' values were calculated beforehand in the DFT code, with the same PAW files. A threshold shift is the vacuum step of a blank, which is the same stack with a layer of HfO₂, less this stack's.", "check_against_measurements": "This method missed its check: for six elements, differences between mean shifts were 0.32 V off, where 0.25 was allowed and predicting no change gives 0.44. That supports a large change's direction, and not its size. The other quantities are unchecked. Measured with Y alone, in other stacks: −0.14 V for 0.1 nm of its oxide, and −0.22 V for 0.7 nm (Zheng et al., IEEE Transactions on Electron Devices, 2022).", "limits": "There is no silicon channel, gate metal or fixed charge, and the layer was put at the interface by hand. The potentials have no explicit long-range electrostatics. PET-MAD's energies favour large dipoles more than r²SCAN's do, so it probably exaggerates differences between layers. The slab's free faces can set its gap. The melt's height is fixed by an assumed volume for each oxide, which the added thickness mostly repeats.", "note": "This is one small glass. Its step scatters from glass to glass by 0.6 to 1.2 V, depending on the layer, so only the mean of many is a prediction. A state's shares are as the DFT code divides it among the atoms, and another division would give other shares.", "zero_of_the_shifts": "The blank only adds HfO₂ to HfO₂, which should shift nothing, yet its vacuum step lies 0.26 ± 0.05 V from that of the stack with no layer, for an unknown cause. So the zero of these shifts is unsure by about that much, and those from the blank were mostly more negative than the measured ones.", "threshold_shift_of_all_cells_V": {"mean": -0.468, "standard_error": 0.07, "cells": 128, "mean_from_the_stack_with_no_layer": -0.203}, "r2SCAN": {"vacuum_step_hafnia_less_silica_eV": -0.018, "slab_gap_eV": 3.927, "highest_filled_state_shares": {"O": 0.96, "Si": 0.0, "Hf": 0.04, "Y": 0.0}, "lowest_empty_state_shares": {"O": 0.63, "Si": 0.26, "Hf": 0.02, "Y": 0.09}, "threshold_shift_V": -1.541, "largest_force_left_eV_per_angstrom": 0.116, "dopants": {"Y": {"effective_coordination_number": 5.29, "oxygen_bond_angstrom": 2.286, "share_of_its_oxygens_on_Si": 0.55, "share_of_its_oxygens_on_Hf": 0.48}}, "Si_O_Si_bridges": 42, "oxygens_on_one_Si": 12, "O_O_bonds": 0}, "structure_from_the_learned_potentials": {"cell_angstrom": [10.5, 10.5, 29.0], "elements": "O O Si O O O O Si Si O O Si O O O Si O O Si Si Si O O Si O O O Si O O Si Si O O O O O Si Si O O O Si Si O O Si O O Si O O O O O O O O O Si O Si Si O O O O Si Si O O Si O Hf O Hf O Hf Hf O O Hf Hf O O O O Hf O O O O O O O Hf O Hf O Hf O Hf O O Hf O O Hf O O O Hf O Hf O O O O O Hf O O O Hf O O O O Hf Hf O Hf Hf Hf O O O Hf O O O O O Hf Y O Y O O O O O O Y Y O O Y Y Y O O Y O", "tags": "01110100010100111001001000001100110001001010111011101010000110101111011111221112112122221122211211111212211122222222111112111212122112122221122211111111111111111111", "positions_angstrom": [[2.293, 9.936, 7.148], [7.395, 0.541, 10.466], [3.915, 6.459, 11.252], [2.781, 5.382, 10.764], [10.026, 10.475, 7.354], [6.964, 6.719, 12.886], [7.614, 9.796, 6.045], [3.198, 8.731, 6.554], [0.568, 2.601, 8.622], [3.932, 1.32, 12.621], [9.346, 1.275, 5.257], [4.031, 10.409, 11.813], [1.461, 1.271, 8.629], [9.196, 4.045, 5.388], [4.878, 3.642, 12.843], [6.676, 6.011, 9.71], [4.001, 6.524, 12.861], [6.15, 9.936, 8.2], [1.002, 10.329, 8.048], [9.024, 3.99, 10.688], [3.392, 6.002, 7.43], [3.493, 7.612, 7.707], [8.598, 3.139, 11.979], [0.441, 7.893, 5.754], [5.853, 1.203, 6.239], [0.282, 7.858, 7.395], [1.754, 5.787, 7.497], [6.083, 5.442, 6.696], [7.399, 7.367, 10.264], [4.845, 0.132, 10.42], [0.398, 6.431, 8.206], [9.341, 2.633, 6.177], [7.746, 4.781, 10.004], [3.719, 2.973, 10.507], [2.081, 8.043, 5.482], [0.166, 2.857, 7.08], [4.703, 9.292, 6.072], [3.018, 4.185, 9.685], [6.062, 10.117, 6.584], [10.09, 9.16, 5.173], [2.248, 3.256, 12.816], [6.029, 2.026, 8.7], [0.081, 5.102, 15.109], [9.2, 10.286, 5.948], [1.176, 9.313, 9.398], [1.584, 3.732, 9.158], [2.027, 8.729, 10.66], [9.614, 5.577, 7.61], [9.321, 0.349, 12.486], [3.65, 2.851, 12.136], [9.8, 2.948, 9.652], [6.267, 6.156, 8.139], [10.113, 6.63, 14.662], [4.55, 5.86, 6.229], [2.471, 10.043, 11.488], [10.116, 6.56, 5.242], [7.469, 5.895, 5.923], [5.995, 3.833, 6.7], [8.076, 2.392, 7.157], [6.115, 0.536, 9.456], [3.406, 7.855, 10.517], [9.087, 5.544, 6.033], [7.75, 0.29, 12.079], [3.85, 4.76, 8.4], [1.173, 7.744, 11.766], [10.086, 5.118, 11.382], [5.3, 5.92, 10.569], [10.464, 6.689, 11.27], [6.465, 2.39, 7.182], [6.83, 1.186, 13.081], [0.28, 6.791, 9.71], [7.669, 7.679, 11.846], [6.406, 4.546, 20.164], [8.018, 8.601, 19.681], [4.621, 0.569, 21.818], [8.113, 1.83, 23.397], [9.553, 9.383, 15.632], [10.158, 3.076, 17.677], [3.065, 3.012, 17.577], [6.359, 2.982, 23.826], [1.451, 2.226, 16.619], [2.865, 8.484, 17.09], [9.859, 4.416, 22.294], [1.487, 7.097, 18.148], [4.62, 5.818, 21.812], [9.866, 0.54, 23.771], [1.109, 0.574, 21.813], [4.615, 7.078, 23.394], [6.702, 2.145, 15.706], [0.22, 1.896, 19.192], [9.868, 8.231, 23.824], [8.116, 8.546, 22.011], [4.618, 8.545, 22.005], [9.863, 4.671, 19.929], [9.791, 9.611, 20.152], [4.614, 1.831, 23.397], [3.817, 1.703, 18.827], [4.756, 5.644, 19.655], [6.011, 4.802, 15.024], [6.232, 3.932, 16.759], [6.599, 7.127, 19.608], [1.11, 1.831, 23.396], [9.196, 7.067, 18.916], [1.11, 3.298, 22.004], [1.112, 7.082, 23.391], [2.799, 9.866, 20.193], [6.794, 5.914, 17.44], [0.97, 0.326, 16.104], [6.369, 0.54, 23.768], [4.613, 3.292, 22.002], [2.862, 5.789, 23.756], [9.866, 9.668, 22.297], [8.108, 5.824, 21.814], [2.861, 4.412, 22.292], [8.11, 3.297, 22.006], [1.104, 5.822, 21.811], [4.135, 2.964, 15.864], [4.645, 9.488, 17.97], [7.557, 9.041, 17.79], [5.835, 7.79, 17.513], [4.17, 7.137, 18.524], [2.863, 8.228, 23.822], [1.702, 5.025, 15.081], [4.554, 0.077, 19.62], [1.483, 4.136, 18.258], [6.364, 5.789, 23.77], [2.918, 4.962, 20.195], [6.363, 8.23, 23.827], [1.136, 5.636, 19.494], [6.368, 9.664, 22.3], [8.121, 0.573, 21.815], [0.902, 0.18, 19.684], [8.0, 5.363, 19.201], [6.362, 4.415, 22.296], [6.396, 9.831, 20.187], [9.86, 2.982, 23.824], [2.863, 0.539, 23.764], [8.114, 7.078, 23.398], [2.862, 2.98, 23.822], [4.423, 7.482, 15.994], [4.643, 4.326, 18.033], [1.115, 8.548, 22.0], [9.859, 5.79, 23.766], [2.866, 9.664, 22.297], [0.151, 2.238, 13.091], [9.313, 7.601, 11.97], [5.492, 7.884, 14.03], [8.068, 3.684, 17.926], [3.073, 10.418, 16.037], [9.871, 3.811, 14.371], [1.448, 8.447, 15.654], [0.875, 0.461, 14.128], [6.14, 9.549, 15.412], [0.048, 8.844, 13.791], [3.678, 4.758, 14.413], [9.629, 1.394, 16.678], [10.076, 5.077, 16.699], [4.746, 0.717, 14.887], [7.876, 0.149, 16.224], [10.194, 7.453, 16.828], [7.296, 9.19, 12.306], [1.251, 9.809, 17.918], [6.998, 3.34, 13.583], [4.569, 9.516, 13.02]]}, "structure_after_r2SCAN": {"cell_angstrom": [10.5, 10.5, 29.0], "elements": "O O Si O O O O Si Si O O Si O O O Si O O Si Si Si O O Si O O O Si O O Si Si O O O O O Si Si O O O Si Si O O Si O O Si O O O O O O O O O Si O Si Si O O O O Si Si O O Si O Hf O Hf O Hf Hf O O Hf Hf O O O O Hf O O O O O O O Hf O Hf O Hf O Hf O O Hf O O Hf O O O Hf O Hf O O O O O Hf O O O Hf O O O O Hf Hf O Hf Hf Hf O O O Hf O O O O O Hf Y O Y O O O O O O Y Y O O Y Y Y O O Y O", "tags": "01110100010100111001001000001100110001001010111011101010000110101111011111221112112122221122211211111212211122222222111112111212122112122221122211111111111111111111", "positions_angstrom": [[2.293, 9.936, 7.148], [7.372, 0.557, 10.44], [3.934, 6.501, 11.149], [2.8, 5.403, 10.722], [10.026, 10.475, 7.354], [7.056, 6.697, 12.694], [7.614, 9.796, 6.045], [3.198, 8.731, 6.554], [0.568, 2.601, 8.622], [3.884, 1.382, 12.569], [9.346, 1.275, 5.257], [4.005, 10.464, 11.776], [1.461, 1.271, 8.629], [9.196, 4.045, 5.388], [4.813, 3.731, 12.705], [6.7, 6.062, 9.688], [4.031, 6.65, 12.736], [6.15, 9.936, 8.2], [1.002, 10.329, 8.048], [9.014, 4.033, 10.646], [3.392, 6.002, 7.43], [3.493, 7.612, 7.707], [8.548, 3.183, 11.912], [0.441, 7.893, 5.754], [5.853, 1.203, 6.239], [0.282, 7.858, 7.395], [1.754, 5.787, 7.497], [6.083, 5.442, 6.696], [7.406, 7.452, 10.141], [4.802, 0.17, 10.372], [0.398, 6.431, 8.206], [9.341, 2.633, 6.177], [7.767, 4.835, 9.949], [3.692, 2.951, 10.427], [2.081, 8.043, 5.482], [0.166, 2.857, 7.08], [4.703, 9.292, 6.072], [3.0, 4.188, 9.66], [6.062, 10.117, 6.584], [10.09, 9.16, 5.173], [2.174, 3.349, 12.645], [6.029, 2.026, 8.7], [0.056, 5.417, 14.883], [9.2, 10.286, 5.948], [1.159, 9.314, 9.382], [1.561, 3.755, 9.135], [2.054, 8.721, 10.606], [9.614, 5.577, 7.61], [9.326, 0.407, 12.371], [3.593, 2.898, 12.058], [9.798, 2.964, 9.641], [6.267, 6.156, 8.139], [10.118, 6.912, 14.356], [4.55, 5.86, 6.229], [2.462, 10.03, 11.457], [10.116, 6.56, 5.242], [7.469, 5.895, 5.923], [5.995, 3.833, 6.7], [8.076, 2.392, 7.157], [6.094, 0.543, 9.444], [3.428, 7.876, 10.383], [9.087, 5.544, 6.033], [7.749, 0.318, 12.041], [3.85, 4.76, 8.4], [1.245, 7.733, 11.726], [10.078, 5.142, 11.368], [5.32, 5.942, 10.518], [10.509, 6.704, 11.263], [6.465, 2.39, 7.182], [6.857, 1.197, 13.08], [0.356, 6.759, 9.706], [7.734, 7.732, 11.719], [6.369, 4.896, 19.769], [8.031, 8.931, 19.354], [4.601, 0.936, 21.432], [8.093, 2.198, 23.011], [9.623, 9.679, 15.338], [10.132, 3.388, 17.311], [3.032, 3.328, 17.282], [6.339, 3.349, 23.44], [1.448, 2.5, 16.314], [2.867, 8.723, 16.799], [9.839, 4.783, 21.909], [1.508, 7.381, 17.82], [4.6, 6.186, 21.427], [9.846, 0.907, 23.385], [1.09, 0.941, 21.428], [4.595, 7.445, 23.008], [6.664, 2.402, 15.504], [0.137, 2.176, 18.801], [9.849, 8.598, 23.438], [8.097, 8.914, 21.625], [4.598, 8.912, 21.62], [9.826, 4.976, 19.607], [9.784, 9.957, 19.795], [4.594, 2.198, 23.011], [3.836, 2.051, 18.51], [4.737, 6.027, 19.286], [5.988, 5.046, 14.77], [6.229, 4.257, 16.535], [6.615, 7.475, 19.248], [1.091, 2.198, 23.01], [9.239, 7.391, 18.637], [1.09, 3.665, 21.618], [1.092, 7.449, 23.005], [2.793, 10.197, 19.795], [6.794, 6.259, 17.097], [0.956, 0.596, 15.831], [6.35, 0.907, 23.383], [4.593, 3.66, 21.616], [2.843, 6.156, 23.37], [9.846, 10.035, 21.912], [8.089, 6.191, 21.428], [2.842, 4.779, 21.906], [8.091, 3.664, 21.62], [1.085, 6.189, 21.425], [4.102, 3.161, 15.593], [4.679, 9.876, 17.581], [7.665, 9.387, 17.461], [5.878, 8.211, 17.145], [4.196, 7.563, 18.206], [2.843, 8.596, 23.436], [1.671, 5.284, 14.842], [4.558, 0.408, 19.27], [1.429, 4.416, 17.942], [6.344, 6.156, 23.384], [2.902, 5.329, 19.81], [6.343, 8.597, 23.442], [1.087, 5.945, 19.15], [6.349, 10.031, 21.914], [8.101, 0.94, 21.43], [0.884, 0.498, 19.328], [8.002, 5.716, 18.871], [6.342, 4.782, 21.911], [6.393, 10.166, 19.806], [9.841, 3.35, 23.438], [2.843, 0.906, 23.379], [8.095, 7.446, 23.012], [2.842, 3.347, 23.436], [4.375, 7.706, 15.702], [4.567, 4.718, 17.649], [1.096, 8.915, 21.614], [9.84, 6.157, 23.38], [2.846, 10.031, 21.911], [0.11, 2.467, 12.996], [9.368, 7.726, 11.77], [5.592, 7.92, 13.854], [8.059, 4.006, 17.6], [3.029, 10.68, 15.8], [9.842, 4.086, 14.24], [1.48, 8.681, 15.343], [0.951, 0.699, 13.858], [6.194, 9.561, 15.293], [0.152, 9.108, 13.52], [3.654, 4.948, 14.256], [9.607, 1.736, 16.224], [10.06, 5.463, 16.471], [4.755, 0.836, 14.78], [7.928, 0.412, 15.838], [10.197, 7.818, 16.559], [7.306, 9.208, 12.253], [1.141, 10.035, 17.595], [6.922, 3.472, 13.459], [4.606, 9.595, 12.955]]}, "run_times": ["melt and quench of 2 cells with the learned potential PET-MAD, 64 runs (164 atoms): 2,638 to 8,267 s each on 4 vCPUs (AMD EPYC, Intel Xeon).", "r²SCAN relaxation, 128 runs (164 atoms): 107 to 719 s each on 16 vCPUs (AMD EPYC, Intel Xeon).", "HSE06 single point, 4 runs (164 atoms): 399 to 619 s each on 16 vCPUs (AMD EPYC, Intel Xeon)."]}